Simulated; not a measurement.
{"formula": "K2NaInP2", "space_group": "Ibam", "property": "lattice thermal conductivity", "of": {"temperature_K": 600}, "method": {"name": "the phonons' Boltzmann equation with three-phonon, four-phonon and isotope scattering, and wave-like tunnelling between branches, on forces from r²SCAN+rVV10", "program": "The DFT code, phono3py 4.13 and FourPhonon 1.3, with our own scripts for the force constants", "known_error": "In our tests near 300 K, some in PBEsol, crystals that were too anharmonic for this method or had imaginary modes came out at 0.3 to 4 times the measured value."}, "notes": ["Wavevectors q are in the reciprocal axes of the conventional cell. After ≡ comes the shortest equivalent one.", "The remaining notes are on the crystal's structure and ground state.", "The gap in r²SCAN+rVV10 is typically 20 to 30% too narrow, by our tests."], "caution": "Some of these results are doubtful; see the notes after them.", "structure": {"cell": {"a": 6.591, "b": 14.84, "c": 6.591}, "sites": [["K", "8j", 0.2369, 0.1765, 0], ["Na", "4a", 0, 0, 0.25], ["In", "4b", 0.5, 0, 0.25], ["P", "8j", 0.2167, 0.4004, 0]], "relaxed_in": "r²SCAN+rVV10", "starting_structure": "a measured one from the Crystallography Open Database"}, "values": {"conductivity_W_per_m_K": null}, "ground_state": {"method": "r²SCAN+rVV10", "program": "dft", "energy_above_hull_meV_per_atom": 0, "magnetic_order": "none"}, "notes_on_the_results": {"notes": ["The conductivity isn't settled, since in displacements as large as thermal motion's at 600 K the cubic forces are 32.6% of the harmonic ones, and we trust force constants of the lattice at rest only up to 30%. Its phonons' widths are on average 5.2% of their frequencies. The fitted force constants give no imaginary phonon.", "The solution itself came to 1.06 W/(m K), as a mean over directions. That and the figures below may be far off, and count as no values. In our tests, crystals that were too anharmonic mostly came out at 0.4 to 0.9 times their measured conductivities, but CuI at 4 times. The force constants were fitted to the forces in 118 randomly displaced supercells, with Born charges found by perturbation theory with r²SCAN.", "By direction, the solution came to 1.08 W/(m K) along a, 0.82 along b and 1.29 along c.", "The heat capacity is 1.52 MJ/(m³ K). In displacements as large as classical thermal motion's, the cubic forces are 33% of the harmonic ones. The strongest bonds set that figure, which says little of a loosely held atom. Over all the modes, most of which carry little heat, the phonons' widths are on average 5.2% of their frequencies. Four-phonon collisions make 16% of the scattering of those that carry the heat.", "Half of the heat is carried by phonons below 41 cm⁻¹, and nine tenths below 124, in a spectrum that reaches 294. Half is carried by free paths of over 11 nm, in modes that hold 1.1% of the heat capacity. Half is carried by phonons that are faster than 2.2 km/s, and half by those that live longer than 4.4 ps. These medians follow whichever modes still carry the heat, so more scattering can raise them.", "By frequency, in steps of 25 cm⁻¹ from zero, the shares of the heat are 27, 35, 19, 5, 5, 3, 1, 1 and 2%, with 3% above 225. By branch, counted from the lowest at each wavevector, the first 6 carry 30, 27, 22, 2, 1 and 1%, and the other 30 together 18%.", "These are the 8 modes with the largest shares of the heat on this mesh of 810 wavevectors, each with its number of equivalent wavevectors, its frequency, speed and lifetime, and their joint share: branch 3 at q = (0, 1/5, 0), ×2, 18 cm⁻¹, 4.0 km/s, 26 ps, 2.2%; branch 3 at q = (1/9, 1/5, 1/9), ×8, 38 cm⁻¹, 4.0 km/s, 5.7 ps, 1.9%; branch 3 at q = (1/9, 1/5, 0), ×4, 29 cm⁻¹, 3.9 km/s, 11 ps, 1.9%; branch 2 at q = (0, 1/5, 0), ×2, 10 cm⁻¹, 2.1 km/s, 79 ps, 1.8%; branch 2 at q = (1/9, 0, 0), ×2, 16 cm⁻¹, 2.8 km/s, 31 ps, 1.8%; branch 2 at q = (0, 0, 1/9), ×2, 16 cm⁻¹, 2.9 km/s, 28 ps, 1.7%; branch 1 at q = (1/9, 1/5, 1/9), ×8, 21 cm⁻¹, 2.3 km/s, 15 ps, 1.6%; branch 3 at q = (1/9, 0, 0), ×2, 23 cm⁻¹, 4.0 km/s, 13 ps, 1.6%. The modes nearest Γ also stand for the longer waves that the mesh misses, so their shares, and those of the lowest frequencies, depend on the mesh. The four-phonon rates are sampled at random, so the lifetime and share of a mode that is scattered mostly that way can be far off.", "It would be 20% higher without four-phonon scattering, the same with one isotope of each element, and the same by relaxation times, which treat every collision as resisting the flow. Tunnelling between modes gives 17% of it, or 0.18 W/(m K), which is left out of the shares of the heat above. Our own correction for the longest sound waves, which phono3py's mesh samples poorly, gives 10% of the conductivity. In grains of 100 nm, whose walls scatter every phonon, it is 0.90 W/(m K), or 85% as much. That includes 0.18 W/(m K) of tunnelling, which was calculated again with the walls' scattering added to the modes' widths. Of the heat in those grains, tunnelling aside, half is carried below 47 cm⁻¹ and nine tenths below 139, and the lowest three branches carry 73%. With tunnelling, the conductivity within such a grain is 0.91 W/(m K) along a, 0.66 along b and 1.13 along c. Tunnelling isn't calculated again for the mean values without four-phonon scattering and with one isotope of each element, but is held at 0.18 W/(m K).", "By the fitted force constants, the lowest optical mode at Γ is 78 cm⁻¹, moving the atoms mostly along c, with 100% of its kinetic energy on K; and the lowest mode of the waves that double the cell, at the zone-boundary point q = (0, 0, 1) ≡ (0, 1, 0), is 31 cm⁻¹, moving the atoms mostly along c, with 55% of its kinetic energy on In, 24% on P and 12% on K. Under 40 cm⁻¹ the fit can be off by tens of cm⁻¹, and can hide a weak instability. A mode can be low because its atoms are heavy, so these shares needn't show which atom is held most loosely.", "At 600 K its phonons are strongly damped. Heat then also shifts their frequencies, which is left out, and can change the value by a third or more.", "A separate calculation of its harmonic spectrum, by frozen waves, found no imaginary mode at its own wavevectors."]}, "run_times": {"this_property": ["Drawing of randomly displaced supercells: 2 s on 4 vCPUs (Intel Xeon).", "r²SCAN+rVV10 single point, 122 runs: from 6 s (48 atoms, 4 k-points) to 25 s (60 atoms, 2×2×2 k-mesh) on 16 vCPUs (AMD EPYC), summing to 26 min.", "r²SCAN DFPT permittivity and Born charges with their ground state (12 atoms, 48 k-points, further k-points of its own for the field's response): 35 s on 16 vCPUs (AMD EPYC).", "phono3py and FourPhonon, phonon Boltzmann transport with three-phonon scattering and randomly sampled four-phonon processes, after a fit of force constants to given forces (12 atoms, 810 three-phonon q-points): 5.1 min on 16 vCPUs (Intel Xeon).", "Together these used 8.3 vCPU-hours."]}}